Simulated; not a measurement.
{"formula": "SrScSi4N7", "space_group": "P6_3mc", "property": "phonon spectrum", "method": {"name": "harmonic phonons by finite displacements in r²SCAN", "program": "The DFT code for the forces and phonopy 4.13 for the interpolation, with our own scripts for the force constants and sums", "known_error": "In our tests of r²SCAN on insulators without moments, the highest optical frequency at Γ, without any longitudinal shift, was typically 1.3% from the measured one (91 crystals) and the entropy at 298 K 1.2% (62), with nine in ten within about 6 and 4%, but one soft polar mode was 30% too low."}, "notes": ["The force constants are from frozen waves at 4 distinct wavevectors, on a superlattice that is at least 11 Å across.", "The LO–TO splitting is from Born charges and ε∞ found by perturbation theory with r²SCAN.", "The optical frequencies at Γ are without the shift of the longitudinal modes.", "The sums over the modes are given whether or not the crystal survives to each temperature, and leave out anharmonicity and thermal expansion.", "An instability between the calculated wavevectors could be missed, as could a weak one to a uniform strain.", "The Debye temperature is that of a Debye spectrum with the same mean frequency, and can lie far from the usual one, which rests on the sound waves.", "The dispersion's lines are in the reciprocal axes of the conventional cell, and run from Γ up to the wave that doubles the primitive cell. A point with * is interpolated, which is least sure for the lowest branches, and can make a real mode imaginary. At ζ = 0 the longitudinal modes have their shift for that direction.", "The remaining notes are on the crystal's structure and ground state.", "The gap in r²SCAN is typically 20 to 30% too narrow, by our tests."], "values": {"has_imaginary_modes": false, "highest_frequency_cm-1": 1064, "optical_frequencies_at_gamma_cm-1": [98, 106, 106, 126, 127, 127, 133, 155, 155, 156, 210, 210, 221, 221, 271, 271, 279, 279, 283, 301, 306, 306, 316, 343, 348, 355, 355, 400, 400, 410, 410, 436, 444, 444, 451, 482, 482, 532, 532, 532, 532, 539, 593, 601, 601, 627, 627, 631, 677, 713, 724, 746, 746, 770, 770, 802, 812, 812, 814, 814, 826, 830, 871, 872, 902, 902, 904, 919, 919, 949, 949, 950, 950, 983, 1053], "highest_longitudinal_frequency_at_gamma_cm-1": 1064, "frequencies_at_zone_boundary_cm-1": {"A": [84, 84, 84, 84, 124, 124, 130, 130, 136, 136, 136, 136, 197, 197, 211, 211, 211, 211, 283, 283, 283, 283, 312, 312, 325, 325, 325, 325, 346, 346, 407, 407, 407, 407, 462, 462, 462, 462, 482, 482, 533, 533, 533, 533, 557, 557, 614, 614, 614, 614, 660, 660, 738, 738, 758, 758, 758, 758, 813, 813, 813, 813, 827, 827, 872, 872, 890, 890, 911, 911, 911, 911, 950, 950, 950, 950, 1059, 1059], "M": [102, 106, 111, 115, 121, 123, 133, 143, 184, 197, 205, 211, 220, 230, 234, 236, 256, 268, 274, 289, 291, 296, 303, 312, 321, 341, 344, 369, 373, 376, 390, 402, 404, 416, 445, 446, 475, 479, 486, 498, 502, 521, 522, 524, 540, 576, 595, 599, 613, 632, 634, 669, 700, 743, 745, 748, 750, 763, 791, 792, 800, 803, 803, 812, 884, 888, 890, 900, 916, 918, 945, 950, 951, 952, 990, 1013, 1021, 1023], "L": [105, 105, 111, 111, 126, 126, 151, 151, 175, 175, 196, 196, 222, 222, 240, 240, 268, 268, 286, 286, 287, 287, 321, 321, 330, 330, 345, 345, 373, 373, 391, 391, 408, 408, 447, 447, 484, 484, 492, 492, 510, 510, 527, 527, 554, 554, 599, 599, 624, 624, 651, 651, 718, 718, 746, 746, 757, 757, 793, 793, 802, 802, 808, 808, 886, 886, 903, 903, 909, 909, 946, 946, 951, 951, 1002, 1002, 1023, 1023]}, "dispersion_cm-1": {"(ζ, 0, 0)": {"ζ = 0": [0, 0, 0, 98, 106, 106, 126, 127, 133, 144, 155, 155, 156, 210, 210, 221, 221, 271, 279, 279, 283, 286, 301, 306, 306, 316, 343, 348, 355, 360, 400, 400, 410, 436, 438, 444, 451, 467, 482, 482, 532, 532, 532, 534, 539, 593, 601, 601, 627, 631, 650, 677, 713, 724, 746, 749, 770, 770, 802, 812, 814, 814, 826, 830, 863, 871, 872, 902, 902, 904, 919, 943, 949, 949, 950, 983, 1042, 1053], "ζ = 1/4*": [79, 83, 103, 112, 119, 122, 125, 139, 147, 165, 178, 182, 203, 212, 216, 246, 248, 255, 268, 279, 285, 288, 298, 299, 311, 348, 353, 356, 358, 369, 392, 393, 407, 433, 442, 452, 460, 470, 484, 492, 502, 521, 528, 531, 561, 584, 604, 606, 616, 631, 638, 662, 706, 730, 745, 753, 760, 770, 800, 801, 802, 810, 814, 815, 877, 879, 880, 900, 902, 919, 933, 946, 950, 951, 974, 994, 1035, 1038], "ζ = 1/2": [102, 106, 111, 115, 121, 123, 133, 143, 184, 197, 205, 211, 220, 230, 234, 236, 256, 268, 274, 289, 291, 296, 303, 312, 321, 341, 344, 369, 373, 376, 390, 402, 404, 416, 445, 446, 475, 479, 486, 498, 502, 521, 522, 524, 540, 576, 595, 599, 613, 632, 634, 669, 700, 743, 745, 748, 750, 763, 791, 792, 800, 803, 803, 812, 884, 888, 890, 900, 916, 918, 945, 950, 951, 952, 990, 1013, 1021, 1023]}, "(ζ, ζ, 0)": {"ζ = 0": [0, 0, 0, 98, 106, 106, 126, 127, 133, 144, 155, 155, 156, 210, 210, 221, 221, 271, 279, 279, 283, 286, 301, 306, 306, 316, 343, 348, 355, 360, 400, 400, 410, 436, 438, 444, 451, 467, 482, 482, 532, 532, 532, 534, 539, 593, 601, 601, 627, 631, 650, 677, 713, 724, 746, 749, 770, 770, 802, 812, 814, 814, 826, 830, 863, 871, 872, 902, 902, 904, 919, 943, 949, 949, 950, 983, 1042, 1053], "ζ = 1/3*": [110, 112, 113, 113, 116, 116, 133, 196, 204, 204, 214, 214, 220, 235, 238, 238, 263, 266, 266, 274, 288, 288, 316, 316, 318, 341, 341, 376, 376, 377, 393, 393, 405, 428, 462, 462, 468, 468, 474, 474, 476, 506, 543, 543, 559, 576, 579, 579, 621, 621, 658, 658, 697, 735, 750, 750, 772, 772, 779, 779, 800, 801, 804, 804, 883, 883, 897, 897, 924, 924, 941, 945, 962, 962, 1000, 1000, 1014, 1016], "ζ = 1/2": [102, 106, 111, 115, 121, 123, 133, 143, 184, 197, 205, 211, 220, 230, 234, 236, 256, 268, 274, 289, 291, 296, 303, 312, 321, 341, 344, 369, 373, 376, 390, 402, 404, 416, 445, 446, 475, 479, 486, 498, 502, 521, 522, 524, 540, 576, 595, 599, 613, 632, 634, 669, 700, 743, 745, 748, 750, 763, 791, 792, 800, 803, 803, 812, 884, 888, 890, 900, 916, 918, 945, 950, 951, 952, 990, 1013, 1021, 1023]}, "(0, 0, ζ)": {"ζ = 0": [0, 0, 0, 98, 106, 106, 126, 127, 127, 151, 155, 155, 156, 210, 210, 221, 221, 271, 271, 279, 279, 283, 306, 306, 316, 324, 343, 348, 355, 355, 400, 400, 410, 410, 436, 444, 444, 482, 482, 490, 532, 532, 532, 532, 539, 601, 601, 601, 627, 627, 633, 677, 724, 746, 746, 746, 770, 770, 812, 812, 814, 814, 826, 830, 871, 872, 876, 902, 902, 904, 919, 919, 949, 949, 950, 950, 1053, 1064], "ζ = 1/4*": [47, 47, 84, 101, 101, 108, 126, 129, 129, 149, 149, 149, 155, 207, 207, 218, 218, 261, 274, 274, 287, 287, 306, 307, 307, 320, 344, 346, 346, 347, 402, 402, 410, 410, 449, 449, 457, 476, 476, 490, 532, 532, 533, 533, 542, 584, 605, 605, 623, 623, 644, 672, 729, 744, 750, 750, 767, 767, 812, 812, 813, 813, 826, 829, 871, 872, 880, 900, 905, 905, 917, 917, 949, 949, 950, 950, 1055, 1062], "ζ = 1/2": [84, 84, 84, 84, 124, 124, 130, 130, 136, 136, 136, 136, 197, 197, 211, 211, 211, 211, 283, 283, 283, 283, 312, 312, 325, 325, 325, 325, 346, 346, 407, 407, 407, 407, 462, 462, 462, 462, 482, 482, 533, 533, 533, 533, 557, 557, 614, 614, 614, 614, 660, 660, 738, 738, 758, 758, 758, 758, 813, 813, 813, 813, 827, 827, 872, 872, 890, 890, 911, 911, 911, 911, 950, 950, 950, 950, 1059, 1059]}}, "density_of_states": {"bin_width_cm-1": 100, "percent_of_modes": [1, 13, 14, 12, 11, 9, 7, 10, 10, 10, 3]}, "mean_frequency_cm-1": 523, "mean_frequency_by_element_cm-1": {"Sr": 120, "Sc": 280, "Si": 525, "N": 615}, "debye_temperature_of_the_mean_frequency_K": 1003, "widest_gap_cm-1": 33, "branch_groups": [{"branches": 30, "range_cm-1": [0, 380], "kinetic_energy_percent": {"N": 34, "Si": 28, "Sr": 20, "Sc": 18}}, {"branches": 22, "range_cm-1": [386, 677], "kinetic_energy_percent": {"N": 57, "Si": 40}}, {"branches": 12, "range_cm-1": [697, 830], "kinetic_energy_percent": {"N": 72, "Si": 28}}, {"branches": 14, "range_cm-1": [863, 1064], "kinetic_energy_percent": {"N": 76, "Si": 24}}], "zero_point_energy_meV_per_atom": 97.3, "vibrational_free_energy_meV_per_atom": {"50 K": 97, "100 K": 96, "200 K": 91, "298 K": 81, "600 K": 19, "1000 K": -114}, "vibrational_entropy_J_per_K_mol_atoms": {"50 K": 0.5, "100 K": 2.5, "200 K": 7.7, "298 K": 12.9, "600 K": 25.9, "1000 K": 37.5}, "isochoric_heat_capacity_J_per_K_mol_atoms": {"50 K": 1.4, "100 K": 4.7, "200 K": 10.8, "298 K": 15.2, "600 K": 21.4, "1000 K": 23.5}, "isochoric_specific_heat_at_298_K_J_per_g_K": 0.577, "mean_on_site_force_constant_N_per_m": {"Sr": 86, "Sc": 236, "Si": 555, "N": 371}, "rms_displacement_along_one_axis_at_298_K_Å": {"Sr": 0.082, "Sc": 0.058, "Si": 0.053, "N": 0.069}, "rms_displacement_along_one_axis_at_0_K_Å": {"Sr": 0.041, "Sc": 0.039, "Si": 0.039, "N": 0.052}, "rms_displacement_by_axis_at_298_K_Å": {"Sr": {"c": 0.08, "perpendicular to c": 0.082}, "Sc": {"c": 0.057, "perpendicular to c": 0.059}, "Si": {"c": 0.052, "perpendicular to c": 0.053}, "N": {"c": 0.066, "perpendicular to c": 0.07}}}, "structure": {"cell": {"a": 5.898, "c": 9.603}, "sites": [["Sr", "2b", "1/3", "2/3", 0], ["Sc", "2b", "1/3", "2/3", 0.3727], ["Si", "2a", 0, 0, 0.4463], ["Si", "6c", 0.1737, 0.8263, 0.6826], ["N", "2a", 0, 0, 0.2546], ["N", "6c", 0.1572, 0.8428, 0.5051], ["N", "6c", 0.4921, 0.5079, 0.7393]], "relaxed_in": "r²SCAN", "starting_structure": "a calculated one from the Materials Cloud three-dimensional crystals database, as copied in the data set Massive Atomic Diversity"}, "ground_state": {"method": "r²SCAN", "program": "dft", "energy_above_hull_meV_per_atom": 0, "magnetic_order": "none"}, "notes_on_the_results": {"notes": ["The zone's boundary is listed only where a wave doubles the cell. The softest mode there has 57% of its kinetic energy on Sr, 19% on Si and 15% on N, and moves the atoms mostly perpendicular to c. Sr moves furthest."]}, "run_times": {"this_property": ["r²SCAN single point (26 atoms, 4×4×4 k-mesh): 34 s on 4 vCPUs (AMD EPYC).", "r²SCAN single point, 78 runs: from 10 s (26 atoms, 4×4×4 k-mesh) to 36 s (52 atoms, 32 k-points) on 16 vCPUs (AMD EPYC), summing to 30 min.", "r²SCAN DFPT permittivity and Born charges with their ground state (26 atoms, 48 k-points, further k-points of its own for the field's response): 22 s on 16 vCPUs (AMD EPYC).", "phonopy, phonon spectrum and thermal properties from given force constants (26 atoms): 6 s on 4 vCPUs (AMD EPYC).", "phonopy, phonon density of states from given force constants (26 atoms): 3 s on 4 vCPUs (AMD EPYC).", "phonopy, phonon dispersion from given force constants (26 atoms): 2 s on 4 vCPUs (AMD EPYC).", "Together these used 8.2 vCPU-hours."]}}